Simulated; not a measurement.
{"formula": "Zr2WO4(PO4)2", "space_group": "Pbcn", "property": "surface energy and band edges", "of": {"face": "(1 0 0)", "termination": "O, with O at 0.53 Å, O at 0.84 Å and P at 0.94 Å beneath it as cut"}, "method": {"name": "r²SCAN on a slab, with HSE06 for the band edges that are marked so", "program": "dft", "known_error": "In our tests on ten faces, ionisation energies were on average 0.4 eV off in HSE06 and 0.8 in r²SCAN, and up to 1.1 and 1.7 too low (MgO), and seven faces' affinities 0.3 and 0.4 eV off on average, and up to 0.9 and 1.2; the surface energy is untested."}, "notes": ["The band edges are the crystal's own, and leave out the face's states in the gap.", "The cut breaks 4.6 Zr–O (2.04 Å) bonds per nm², for the two new faces together.", "The slab is bare and stoichiometric. A learned potential (PET-OMat) chose its cut and starting positions, from which r²SCAN relaxed it, with its middle held. A reconstruction may have been missed.", "The values leave out spin–orbit coupling.", "The remaining notes are on the crystal's structure and ground state.", "In a wide-gap oxide of Ti, V, Nb, Ta, Mo or W, the gap in r²SCAN is typically 0 to 15% below the measured edge of absorption, by our tests."], "structure": {"cell": {"a": 12.385, "b": 9.23, "c": 9.407}, "sites": [["Zr", "8d", 0.1307, 0.226, 0.0479], ["W", "4c", 0, 0.5384, 0.25], ["P", "8d", 0.1433, 0.1169, 0.3947], ["O", "8d", 0.0279, 0.1698, 0.4168], ["O", "8d", 0.0701, 0.3503, 0.8727], ["O", "8d", 0.0939, 0.4263, 0.1602], ["O", "8d", 0.1517, 0.0449, 0.9289], ["O", "8d", 0.1764, 0.1412, 0.239], ["O", "8d", 0.2192, 0.2008, 0.4935]], "relaxed_in": "r²SCAN", "starting_structure": "a calculated one from the Materials Project", "slab": {"atoms": 136, "thickness_A": 24.8, "surface_cell": {"a": 9.23, "b": 9.41, "gamma": 90.0}}}, "values": {"surface_energy_J_per_m2": 0.82, "ionisation_energy_eV": 8.49, "electron_affinity_eV": 4.3, "ionisation_energy_hse06_eV": 9.32, "electron_affinity_hse06_eV": 4.03, "gap_at_face_eV": 3.14, "filled_surface_states_above_valence_top_eV": 1.05, "tensile_surface_stress_averaged_over_directions_N_per_m": 1.3, "outer_atoms_move_out_from_slab_middle_A": {"O": -0.14}}, "ground_state": {"method": "r²SCAN", "program": "dft", "energy_above_hull_meV_per_atom": 5, "magnetic_order": "none"}, "run_times": {"this_property": ["The learned potential PET-OMat, first guess at the structure, which DFT may not use (68 atoms): 21 s on 4 vCPUs (AMD EPYC).", "The learned potential PET-OMat, screening and relaxations of candidate slabs, 6 runs: from 9 s (at most 128 atoms) to 22 min (at most 200 atoms, 8 faces) on 16 vCPUs, summing to 39 min.", "r²SCAN relaxation in a fixed cell, 5 runs (4 k-points, cell with vacuum): from 30 s (68 atoms, 5 steps) to 3.0 min (204 atoms, 9 steps) on 16 vCPUs (AMD EPYC), summing to 9.1 min.", "r²SCAN single point, 13 runs: from 9 s (68 atoms, 18 k-points) to 11 min (204 atoms, 30 k-points, cell with vacuum) on 16 vCPUs, summing to 20 min.", "r²SCAN single point with band energies, 3 runs: from 10 s (68 atoms, 8 k-points, bands at 1 k-point) to 3.9 min (204 atoms, 6 k-points, bands at 14 k-points, cell with vacuum) on 16 vCPUs (AMD EPYC), summing to 6.2 min.", "r²SCAN single point with band energies (68 atoms, 4 k-points, bands at 1 k-point): 32 s on 4 vCPUs (AMD EPYC).", "HSE06 single point with band energies (68 atoms, 4 k-points, bands at 3 k-points): 31 s on 32 vCPUs (AMD EPYC).", "HSE06 single point, 2 runs (cell with vacuum): 80 s (68 atoms, 4 k-points) and 3.2 min (136 atoms, 2 k-points) on 16 vCPUs (AMD EPYC).", "Together these used 22 vCPU-hours.", "These runs were for 4 cuts of its faces together."]}}